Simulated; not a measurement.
{"formula": "SrNiF6", "space_group": "R-3m", "property": "point defect", "of": {"defect": "interstitial Sr"}, "method": {"name": "r²SCAN supercell at one k-point, searched from several starting structures in PBEsol, corrected for its size, and set against HSE06's band edges", "program": "VASP 6.6.1, with our DFT code for the band edges and the permittivity, and pydefect 0.10.1 for the correction"}, "notes": ["Charges from +2 to 0 were calculated, in a supercell of 72 atoms whose images lie 9.7 Å apart. There, at one mean-value k-point, away from Γ, VASP relaxed seven defect structures with PBEsol, and then, with r²SCAN, the best at each charge that the defect held. A relaxation stops, often at its first step in the second functional, once it is predicted to gain under 4 meV more in the first or 8 meV in the second, and that gain is counted. One that runs out of steps may have up to 50 meV left. The size correction (after Kumagai and Oba) uses a static permittivity of 7.5 to 10.2 by axis.", "Only its likeliest places were calculated, so a lower one may have been missed. Only the nearest neighbours are listed, so longer bonds may be left out. The host's Ni may turn high-spin beside a defect, which wasn't sought, so lower states may have been missed.", "The remaining notes are on the crystal's structure and ground state.", "The gap of a halide in r²SCAN is typically 25 to 35% too narrow, by our tests."], "caution": "Some of these results are doubtful; see the notes after them.", "structure": {"cell": {"a": 7.106, "c": 6.625}, "sites": [["Sr", "3a", 0, 0, 0], ["Ni", "3b", 0, 0, 0.5], ["F", "18h", 0.115, 0.885, 0.6614]], "relaxed_in": "r²SCAN", "starting_structure": "a measured one from the Crystallography Open Database"}, "values": {"stable_charges": null, "transition_levels": null, "formation_energy_with_fermi_level_at_valence_band_top_eV": null, "formation_energy_with_fermi_level_in_mid_gap_eV": null}, "ground_state": {"method": "r²SCAN", "program": "our DFT code", "energy_above_hull_meV_per_atom": 0, "magnetic_order": "none"}, "notes_on_the_results": {"notes": ["The band edges are HSE06's, by our DFT code, 3.9 eV apart. Aligned by the mean electrostatic potential, HSE06's valence-band top lies 1.26 eV below r²SCAN's, and its conduction-band bottom 0.69 eV above r²SCAN's, whose gap is 1.98 eV with the supercell's settings. Unless it is said below, a deep level stays put while those edges move, so its depth changes by that edge's shift.", "The defect's levels aren't settled, since at a charge of +2 and 0 the whole cell rearranged. Started from the same rearrangement, the perfect supercell gains nothing that matters in PBEsol, so the rearrangement is the defect's own, and reaches too far for this cell.", "The study goes on without counting those runs of the defect, so none of the numbers below is settled. As the Fermi level rises through the gap, the defect's charge goes from +2 to +1, then 0. (+2/+1) lies 1.96 eV above the valence-band top and 1.97 eV below the conduction-band bottom. (+1/0) isn't settled: at a charge of 0, a state that holds its electron may be missing. It isn't known whether the defect can turn negative.", "At a charge of +2, it has 8 F at 2.28 to 2.52 Å, and 3 F atoms have moved 0.8 to 0.9 Å away from it. At a charge of +1, with one unpaired electron and 75% of the atoms' spin on one Ni, it has 8 F at 2.23 to 2.59 Å, and one Sr atom has moved 0.8 Å away from it.", "Formation energy, not settled: 4.17 eV with the Fermi level in mid-gap (0.24 eV at the valence-band top and 5.89 eV or less at the conduction-band bottom), under the conditions of growth that favour the defect most, with a chemical potential, counted from the element at 0 K, of −10.44 eV for Sr, in equilibrium with solid SrNiF₅ (structure by analogy) and solid SrF₂ from the Materials Project. Under the conditions that favour it least, it costs 0.39 eV more.", "At a charge of +2 the defect can capture an electron from the conduction-band bottom, which frees 1.97 eV. Its luminescence isn't settled, since its levels aren't, so these numbers are only for information. The atoms then move, by 6.8 amu^½ Å in mass-weighted distance, and give 0.92 eV to phonons, so the emission peaks at 1.06 eV. Of that relaxation, 0.37 eV is the correction for the cell's size, mostly for the ions' polarisation beyond it. The motion and its forces are only those within the cell. By the forces that set off that motion, the phonons' mean energy is 30 meV, and so the Huang–Rhys factor is 31. That makes the band 0.39 eV wide at half its height in the cold, and 0.54 eV at 300 K. The two states' parabolas cross 0.30 eV up, which is the classical barrier to capture without light. Any error in HSE06's gap passes into these energies.", "At a charge of +2 and 0 at least one starting structure didn't settle, or rearranged the whole cell, and is left out.", "These further numbers aren't settled. States at a charge of +2 and 0 aren't counted, since the whole cell rearranged. If they are counted, then by r²SCAN's own states, at +2, +1 and 0, (+2/+1) lies 1.54 eV below the conduction-band bottom, (+1/0) lies 0.74 eV inside the conduction band and the uncounted state at a charge of 0 misses being stable by 0.74 eV. A carrier in a wide orbital is counted from its band edge there, and moves with it from r²SCAN to HSE06. The energy of so spread an electron depends on the cell. At its one k-point, the perfect crystal's lowest empty level lies 0.00 eV above the conduction-band bottom. The formation energy in mid-gap is then 3.74 eV, under the conditions of growth that favour the defect most.", "The remaining notes are on the crystal's structure and ground state.", "An estimate puts this formula's other structure higher. It rests on a stored DFT result in our DFT code's r²SCAN."], "on_the_method": {"known_error": "This sort of defect wasn't checked systematically, but donors' levels deeper than 0.1 eV were 0.4 eV from measured ones on average, and anion vacancies' 0.6 eV; formation energies were 0.5 eV off for Schottky and Frenkel pairs, nearly all in halides, and a like calculation of neutral oxygen vacancies was 0.8 eV off."}}, "run_times": {"this_property": ["Our DFT code, r²SCAN single point (8 atoms, 100 k-points): 7 s on 4 vCPUs (AMD EPYC).", "Our DFT code, HSE06 single point with band energies (8 atoms, 5×5×5 k-mesh, bands at 3 k-points): 30 s on 16 vCPUs (AMD EPYC).", "Our DFT code, r²SCAN single point with band energies (8 atoms, 176 k-points, bands at 4 k-points): 6 s on 4 vCPUs (AMD EPYC).", "Our DFT code, r²SCAN DFPT Γ-point phonons, permittivity and Born charges with their ground state (8 atoms, 160 k-points, further k-points of its own for the field's response): 22 s on 16 vCPUs (AMD EPYC).", "pydefect, finite-size charge corrections, 10 runs: 2 to 4 s each on 4 vCPUs, summing to 29 s.", "Its runs, timed or not, include those on the perfect crystal, and any on an element, but not those behind its hull of competing phases."]}}